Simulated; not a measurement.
{"formula": "YScGe2", "space_group": "Pmc2_1", "property": "optical response and colour of a metal", "method": {"name": "r²SCAN", "program": "dft", "known_error": "In our tests on 21 metals, its reflectance near 633 nm missed the measured one by 4 percentage points in the median, but by 19 to 28 in copper, TiN and AuAl₂, and in an earlier test by 38 in VN."}, "notes": ["The spectrum is that of independent particles, without local fields or spin–orbit coupling. The free electrons' damping isn't calculated, but taken as 0.1 eV. The transitions between bands are smeared by 0.1 eV, and their lifetimes, which would smooth peaks and dips, are left out.", "A reflectance is a flat surface's at normal incidence, and the colour is that of its mirror reflection in daylight. They and ε are means over polarisations. The film is free-standing and has that mean ε, and the sunlight is AM1.5G. The sphere is far smaller than the wavelength, and a value for a range is a mean over photon energy. The dip is the lowest clear local minimum from 390 to 750 nm, and its place is only rough.", "The lowest plasmon is taken as the first energy at which ε₁ rises through zero with an ε₂ under 2, or under 5 if that zero is sharp. The strongest peak of energy loss can lie far higher. Over 8 eV ε₁ often grazes zero, so the plasmon can be many eV wide, and another zero could have counted. Its energy hasn't been tested against measurement."], "structure": {"cell": {"a": 3.851, "b": 5.616, "c": 7.753}, "sites": [["Y", "2a", 0, 0.1307, 0], ["Sc", "2b", 0.5, 0.3707, 0.3608], ["Ge", "2a", 0, 0.3976, 0.6369], ["Ge", "2b", 0.5, 0.1065, 0.7225]], "relaxed_in": "r²SCAN", "starting_structure": "a calculated one from the Alexandria database"}, "values": {"unscreened_plasma_energy_of_free_electrons_eV": 3.61, "least_unscreened_plasma_energy_over_polarisations_eV": 2.08, "polarisation_of_plasmon_and_onset": "along a", "lowest_plasmon_eV": 15.39, "interband_onset_eV": null, "reflectance_percent": {"450 nm": 44, "550 nm": 45, "633 nm": 41, "650 nm": 41}, "permittivity_at_633_nm": {"ε1": 8.7, "ε2": 14}, "dip_in_reflectance": {"wavelength_nm": 650, "reflectance_percent": 41}, "interband_ε2": {"0.5 eV": 14, "0.75 eV": 25, "1 eV": 29, "1.25 eV": 14, "1.5 eV": 13, "2 eV": 14, "3 eV": 17, "5 eV": 10}, "colour_CIELAB": {"L*": 73, "a*": -3, "b*": -1, "C*": 3}, "sunlight_absorbed_by_an_opaque_piece_percent": 51, "daylight_through_a_10_nm_film_percent": 27, "width_of_hyperbolic_range_eV": 0.27, "absorption_of_a_small_sphere_in_water_um2_per_um3": {"400 to 700 nm": 12, "700 to 1350 nm": 7.2}, "mean_interband_ε2_from_800_to_2500_nm": 20}, "ground_state": {"method": "r²SCAN", "program": "dft", "energy_above_hull_meV_per_atom": 40, "magnetic_order": "none"}, "notes_on_the_results": {"notes": ["The free electrons' plasma energy is 3.61 eV (5.3 along a, 2.6 along b and 2.1 along c). The plasmon is given for light polarised along a, where the crystal conducts best. That polarisation's ε₁ first rises through zero at 1.35 eV, but with an ε₂ of 12 that is too damped to count as a plasmon. The lowest zero that is sharp, or has little loss, is the plasmon at 15.39 eV.", "Up to 8 eV, the mean ε₂ of the transitions between bands has local peaks of 33 at 0.9 eV and 17 at 3.1 eV. For light polarised along a, the ε₂ of the transitions between bands is already over 1 at 0.3 eV, the lowest energy that is looked at, so no onset is given. A clear window, in which it stays under 1 just above the plasmon, is looked for only where the plasmon lies under 5 eV.", "At 633 nm, by axis, ε is 9.5 + 10i along a, 6.7 + 12i along b and 9.9 + 18i along c. Depending on the polarisation, it reflects 37% along a, 40% along b and 47% along c, a contrast of 10 points.", "The absorption of a small sphere of it in water has no strong, clear peak between 0.5 and 5 eV, but rises to 50 μm² per μm³ by 5 eV. The sphere's plasmon needs ε₁ near −3.5 and a small ε₂.", "From 0.47 eV to 0.74 eV the crystal is hyperbolic: ε₁ is negative for one polarisation and positive for another, and in both larger in size than ε₂. The loss matters least at 0.56 eV, where ε is −68 + 32i along a, 30 + 20i along b and 21 + 16i along c. Its lower end is set by the positive ε₁, and just beyond it ε is 17 + 17i along b. Its upper end is set by the positive ε₁, and just beyond it ε is 25 + 26i along c.", "The remaining notes are on the crystal's structure and ground state.", "Another structure of this formula, one from Alexandria in space group Amm2, lies 7 meV per atom below the crystal."]}, "run_times": {"this_property": ["r²SCAN single point with independent-particle optics (8 atoms, 336 k-points, 84-point k-mesh for the optics, 121 bands, k·p interpolation between the k-points): 3.7 min on 4 vCPUs (Intel Xeon)."]}}